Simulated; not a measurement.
{"formula": "KCoTaS3", "space_group": "P2_1/m", "property": "relaxed structure and formation energy", "method": {"name": "r²SCAN", "program": "dft", "known_error": "On magnetic metals in our tests, it missed measured formation enthalpies by 0.08 eV per atom and volumes by 2% on average. Its competing phases and elements may have used any of our builds. Put on one zero, their energies agreed within 0.13 meV per atom in nine of ten, but about one magnetic run in fifty ended in another state."}, "notes": ["A learned potential took the relaxation's first steps, and DFT finished it. No distortion of lower symmetry was looked for, except any that an order of spins or orbitals brings, so the crystal may be unstable against one.", "The values with spin–orbit coupling rest on a further run, with no atom moved and the spins started along c. All the others leave it out.", "The hull is built from a list of measured and predicted phases of these elements, in the same method. Most of those were relaxed by a learned potential and then loosely by DFT, which in a few left the potential's cell as it was.", "In our tests the cohesive energies of 22 transition metals missed by 0.4 eV per atom on average, and a compound carries its elements' errors in proportion.", "The states at the Fermi level are averaged over about 0.1 eV.", "A label such as S1 counts that element's sites, in the structure's order.", "Our list of phases has no other structure of this formula, so none was compared.", "Without a U, r²SCAN can turn an insulating sulfide or selenide with moments into a metal, as r²SCAN did GaV₄S₈ in our tests, though most such metals had no gap in HSE06 either.", "r²SCAN can give a metal moments that are too large, or that the real one lacks, and can choose the wrong order.", "r²SCAN puts the magnetic metals Cr, Fe and Co too low in energy beside many of their compounds, so this crystal's energy above the hull may be too high."], "caution": "Some of these results are doubtful; see the notes after them.", "structure": {"cell": {"a": 8.371, "b": 3.515, "c": 9.143, "beta": 114.48}, "sites": [["K", "2e", 0.2371, 0.25, 0.2568], ["Co", "2e", 0.085, 0.25, 0.6055], ["Ta", "2e", 0.6995, 0.25, 0.173], ["S", "2e", 0.1116, 0.25, 0.8598], ["S", "2e", 0.5327, 0.25, 0.8623], ["S", "2e", 0.7805, 0.25, 0.4565]], "relaxed_in": "r²SCAN", "before_relaxation": {"source": "a calculated one from the Alexandria database", "space_group": "P2_1/m", "cell": {"a": 8.458, "b": 3.516, "c": 9.181, "beta": 114.48}, "sites": [["K", "2e", 0.2347, 0.25, 0.256], ["Co", "2e", 0.0864, 0.25, 0.6068], ["Ta", "2e", 0.6995, 0.25, 0.1717], ["S", "2e", 0.1128, 0.25, 0.8605], ["S", "2e", 0.5314, 0.25, 0.8608], ["S", "2e", 0.7881, 0.25, 0.4567]]}}, "values": {"formation_energy_eV_per_atom": -1.139, "energy_above_hull_meV_per_atom": 18, "cohesive_energy_eV_per_atom": 4.87, "band_gap_eV": 0.0, "states_at_fermi_level_per_eV_per_atom": 0.16, "unenhanced_sommerfeld_coefficient_mJ_per_K2_per_mol_of_atoms": 0.39, "density_g_per_cm3": 5.09, "volume_Å3_per_atom": 20.4, "magnetic_order": "ferromagnetic", "kind_of_order_is_decided_in_this_method": false, "net_moment_μB_per_formula_unit": 1.21, "formation_energy_with_spin_orbit_eV_per_atom": -1.136, "band_gap_with_spin_orbit_eV": 0.0, "states_at_fermi_level_with_spin_orbit_per_eV_per_atom": 0.17, "dimensions_of_bonding": 3, "is_polar": false, "nearest_neighbours_Å": {"Co–S": 2.24, "Ta–S": 2.39, "K–S": 3.12}, "neighbours": {"K": "7 S at 3.12 to 3.33 Å", "Co": "4 S (1 at 2.24, 2 at 2.28 and 1 at 2.34 Å), 2 Co at 2.56 Å and 2 Ta at 2.72 Å [CoS₄ tetrahedron, angles 101 to 114°]", "Ta": "6 S at 2.39 to 2.59 Å and 2 Co at 2.72 Å [TaS₆ octahedron, angles 80 to 103°]", "S1": "1 Co at 2.24 Å, 2 Ta at 2.46 Å and 3 K (2 at 3.19 and 1 at 3.33 Å)", "S2": "3 Ta (2 at 2.54 and 1 at 2.59 Å) and 2 K at 3.12 Å", "S3": "3 Co (2 at 2.28 and 1 at 2.34 Å), 1 Ta at 2.39 Å and 2 K at 3.21 Å"}, "shortest_distances_of_other_pairs_Å": {"K–K": 3.51, "Ta–Ta": 3.51, "K–Co": 3.84}, "lowest_mixture_of_other_formulas": [{"formula": "KTa3S6", "space_group": "P-62m", "share_of_atoms": 0.417, "formation_energy_eV_per_atom": -1.38, "structure_is_from": "our own calculations"}, {"formula": "K3TaS4", "space_group": "Pnma", "share_of_atoms": 0.333, "formation_energy_eV_per_atom": -1.492, "structure_is_from": "the Materials Project"}, {"formula": "CoS", "space_group": "F-43m", "share_of_atoms": 0.167, "formation_energy_eV_per_atom": -0.51, "structure_is_from": "our own calculations"}, {"formula": "Co", "share_of_atoms": 0.083}], "energy_above_that_mixture_meV_per_atom": 18}, "notes_on_the_results": {"notes": ["Through its 4 S, Co shares edges with 2 Co and 2 Ta, and corners with 2 Co (Co–S–Co 101°) and 1 Ta. Through its 6 S, Ta shares edges with 2 Co and 4 Ta, and a corner with 1 Co. That count leaves out K.", "The formation energy is relative to bcc K, ferromagnetic fcc Co (lower in r²SCAN than its usual form), bcc Ta and orthorhombic S₈.", "The magnetic order is undecided, since the lowest states are too close to rank with confidence.", "Its electrons could fill whole bands, but these overlap the next by at least 0.74 eV."]}, "run_times": {"relaxation_and_ground_state": ["The learned potential PET-OMat, first guess at the structure, which DFT may not use (12 atoms): 6 s on 4 vCPUs (AMD EPYC).", "r²SCAN single point, 2 runs (12 atoms): 11 s (140 k-points, light settings) and 12 s (40 k-points, spin-polarised) on 4 vCPUs (Intel Xeon).", "r²SCAN single point, 21 runs (spin-polarised): from 4 s (12 atoms, 140 k-points, light settings) to 2.4 min (24 atoms, 64 k-points, light settings) on 16 vCPUs, summing to 10 min.", "r²SCAN relaxation, 2 runs (spin-polarised, 6 steps): 55 s (12 atoms, 168 k-points) and 1.8 min (48 atoms, 48 k-points) on 16 vCPUs.", "r²SCAN single point, 4 runs (12 atoms, spin-polarised, light settings): from 21 s (120 k-points) to 36 s (128 k-points) on 16 vCPUs (Intel Xeon), summing to 1.8 min.", "r²SCAN single point with band energies (12 atoms, 400 k-points, bands at 261 k-points, spin-polarised): 33 s on 16 vCPUs (Intel Xeon).", "r²SCAN single point with density of states (12 atoms, 80 k-points, 640-point k-mesh for the density of states, spin-polarised): 15 s on 16 vCPUs (Intel Xeon).", "r²SCAN+SOC single point with density of states (12 atoms, 80 k-points, 640-point k-mesh for the density of states): 97 s on 16 vCPUs (Intel Xeon).", "Together these used 4.6 vCPU-hours."]}}